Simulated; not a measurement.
{"formula": "Fr2PbBr2Cl2", "space_group": "I4/mmm", "property": "effective masses", "method": {"name": "r²SCAN+rVV10 without spin–orbit coupling or phonons, as the bare bands' conductivity masses, averaged over each edge's carriers at 300 K", "program": "The DFT code and BoltzTraP2 26.3.1", "known_error": "Without spin–orbit coupling, masses in compounds of Tl, Pb, Bi, Po or At can be far off, and in our tests on two lead chalcogenides were about four times the measured ones or more."}, "notes": ["A carrier's mass is the harmonic mean over directions.", "The distance to the next band is the least at one k-point, among the states within 0.1 eV of the edge.", "Spin–orbit coupling on its heavy atoms can change the masses markedly.", "Values are capped at 50 mₑ. A heavier mass is only rough, and the interpolation's noise can make it far too light.", "Coordinates of k are in the reciprocal axes of the conventional cell.", "The remaining notes are on the crystal's structure and ground state.", "Nearly all the compounds of Fr from which the hull is built are copies of like elements' compounds, so a missing competing phase is likelier than usual.", "Without spin–orbit coupling, the gap in r²SCAN+rVV10 of a halide of Tl or Pb is typically about 10% too narrow.", "With spin–orbit coupling a gap in r²SCAN+rVV10 is usually too narrow, so it needn't be nearer the real one than the gap without."], "structure": {"cell": {"a": 5.619, "c": 18.225}, "sites": [["Fr", "4e", 0, 0, 0.3634], ["Pb", "2a", 0, 0, 0], ["Br", "4e", 0, 0, 0.1646], ["Cl", "4c", 0, 0.5, 0]], "relaxed_in": "r²SCAN+rVV10", "starting_structure": "a guess, made by putting other elements into another crystal's structure, with its cell estimated from like compounds, by learned potentials and a fit to DFT's volumes"}, "values": {"electron_mass_mₑ": 0.41, "electron_masses_by_direction_mₑ": {"in the ab plane": 0.28, "along c": 3.2}, "electron_density_of_states_mass_mₑ": 0.85, "effective_density_of_conduction_states_at_300_K_per_cm3": 2e+19, "conduction_bottom_at": "zone-boundary point k = (0.5, 0.5, 0)", "distance_to_the_next_conduction_band_eV": 0.0, "hole_mass_mₑ": 0.42, "hole_masses_by_direction_mₑ": {"in the ab plane": 0.28, "along c": "over 50"}, "hole_density_of_states_mass_mₑ": 1.1, "effective_density_of_valence_states_at_300_K_per_cm3": 2.9e+19, "valence_top_at": "zone-boundary point k = (0.5, 0.5, 0)", "distance_to_the_next_valence_band_eV": 1.21}, "ground_state": {"method": "r²SCAN+rVV10", "program": "dft", "energy_above_hull_meV_per_atom": 1, "magnetic_order": "none"}, "notes_on_the_results": {"notes": ["Holes, whose edge lies at the zone-boundary point k = (0.5, 0.5, 0): 0.28 mₑ in the ab plane and 410 along c, with a harmonic mean of 0.42. Their density-of-states mass, with all bands and valleys, is 1.11 mₑ. At the edge's own wavevector, the next band lies 1.30 eV lower. Among the states within 0.1 eV of the edge, that vertical distance falls to about 1.21 eV."]}, "run_times": {"this_property": ["r²SCAN+rVV10 single point with band energies (7 atoms, 32 k-points, bands at 30 k-points): 24 s on 4 vCPUs (Intel Xeon).", "r²SCAN+rVV10 single point with band energies, 5 runs (7 atoms, 32 k-points): from 13 s (bands at 101 k-points) to 32 s (bands at 320 k-points) on 16 vCPUs, summing to 1.8 min.", "BoltzTraP2, band interpolation and Boltzmann transport (7 atoms, 3 bands, 530 irreducible k-points): 10 s on 4 vCPUs (Intel Xeon).", "Together these used 31 vCPU-minutes."]}}